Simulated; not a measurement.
{"formula": "Tl3PbNi2F9", "space_group": "P-3m1", "property": "Bader charges", "method": {"name": "r²SCAN+U (U = 2.4 eV on Ni), with Bader's analysis of the density", "program": "our DFT code", "known_error": "In our tests on over 100 crystals, our DFT code's and VASP's mean charges of an element differed by 0.01 e in the median, and by about 0.3 e at most, in perchlorates, where our DFT code's match a calculation with all the electrons."}, "notes": ["A Bader charge is not an oxidation state: in a salt it's usually smaller, and in an alloy it also counts how the atoms share the space.", "Our own script averages the atoms' charges, and gives any maximum of the density on a bond between two like atoms of a non-metal or metalloid to those atoms.", "The values leave out spin–orbit coupling.", "The remaining notes are on the crystal's structure and ground state.", "In our tests on five chlorides and bromides, the gap in r²SCAN with a U was up to 1.5 eV too narrow. We have tested no fluoride, whose gap may be several eV too narrow.", "With spin–orbit coupling a gap in r²SCAN+U is usually too narrow, so it needn't be nearer the real one than the gap without.", "r²SCAN+U can choose the wrong magnetic order, or give one to a crystal that really has none."], "caution": "The crystal's structure or ground state is in some doubt; see the notes after the results.", "structure": {"cell": {"a": 5.964, "c": 7.774}, "sites": [["Tl", "1a", 0, 0, 0], ["Tl", "2d", "1/3", "2/3", 0.2915], ["Pb", "1b", 0, 0, 0.5], ["Ni", "2d", "1/3", "2/3", 0.851], ["F", "3e", 0.5, 0, 0], ["F", "6i", 0.1767, 0.8233, 0.7045]], "relaxed_in": "r²SCAN+U (U = 2.4 eV on Ni)", "starting_structure": "a calculated one from the Alexandria database"}, "values": {"mean_charges_e": {"Tl": 0.88, "Pb": 1.6, "Ni": 1.49, "F": -0.8}, "mean_basin_volumes_Å3": {"Tl": 26.8, "Pb": 20.3, "Ni": 8.7, "F": 13.5}}, "ground_state": {"method": "r²SCAN+U", "program": "our DFT code", "energy_above_hull_meV_per_atom": 27, "magnetic_order": "antiferromagnetic"}, "notes_on_the_results": {"notes": ["The remaining notes are on the crystal's structure and ground state.", "In rougher runs, whose k-points may differ, another magnetic order lies only 2.0 meV per Ni above the one that is given, and has a gap in r²SCAN+U that is about 0.3 eV narrower."]}, "run_times": {"this_property": ["Our DFT code, r²SCAN+U single point with Bader charges (15 atoms, 240 k-points, spin-polarised): 35 s on 16 vCPUs (Intel Xeon)."]}}